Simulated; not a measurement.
{"formula": "Sr6Ge2NF", "space_group": "Fm-3m", "property": "electric field gradients and quadrupole couplings", "method": {"name": "r²SCAN+rVV10", "program": "dft", "known_error": "In our tests on 74 crystals, 83 quadrupole couplings of various elements lay typically 10% from the measured ones, and within 25% four times in five, though small ones can be far off."}, "notes": ["The gradients are for atoms at rest. Vzz is the tensor's principal value of largest size. A coupling is the size of eQVzz/h, for the isotope's tabulated quadrupole moment Q (Stone, IAEA, INDC(NDS)-0833, 2021)."], "caution": "The crystal's structure or ground state is in some doubt; see the notes after the results.", "values": {"sites": {"Sr": {"Vzz_1e21_V_per_m2": -5.56, "asymmetry": 0.0, "Vzz_axis": "along ⟨100⟩ (along its bonds to F and N)", "isotope": "87Sr", "quadrupole_coupling_size_MHz": 41.0, "highest_NQR_line_MHz": 6.83}, "Ge": {"Vzz_1e21_V_per_m2": 0.0}, "N": {"Vzz_1e21_V_per_m2": 0.0}, "F": {"Vzz_1e21_V_per_m2": 0.0}}}, "structure": {"cell": {"a": 10.176}, "sites": [["Sr", "24e", 0.2433, 0, 0], ["Ge", "8c", 0.25, 0.25, 0.25], ["N", "4a", 0, 0, 0], ["F", "4b", 0.5, 0.5, 0.5]], "relaxed_in": "r²SCAN+rVV10", "starting_structure": "a calculated one from the Alexandria database"}, "ground_state": {"method": "r²SCAN+rVV10", "program": "dft", "energy_above_hull_meV_per_atom": 5, "magnetic_order": "none"}, "notes_on_the_results": {"notes": ["Among the atoms of Sr, Vzz lies along 3 different directions.", "The remaining notes are on the crystal's structure and ground state.", "In r²SCAN+rVV10, a gap as narrow as this crystal's is often half the real one, or less."]}, "run_times": {"this_property": ["r²SCAN+rVV10 single point with electric field gradients (10 atoms, 6×6×6 k-mesh): 15 s on 4 vCPUs (AMD EPYC)."]}}